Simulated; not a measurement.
{"formula": "Sc4AsS3", "space_group": "I4/mmm", "property": "surface energy and work function", "of": {"face": "(0 0 1)", "terminations": ["Sc2AsS, with Sc2S2 at 2.64 Å beneath it as cut", "Sc2S2, with Sc2AsS at 2.64 Å beneath it as cut"]}, "method": {"name": "r²SCAN on a slab", "program": "dft", "known_error": "In our r²SCAN tests, work functions were 0.2 eV too low on average and up to 0.7 (37 faces of 16 crystals), and five elements' mean surface energies within 21% of measurement; compounds' are untested."}, "notes": ["The surface stress is rough: in our test on one face of a metal, it went from 0.8 to 1.9 N/m with the mesh and the thickness.", "The cut breaks 10.7 Sc–S (2.63 to 2.64 Å) and 3.6 Sc–As (2.65 Å) bonds per nm², for the two new faces together.", "The slab's two sides differ, so its energy and stress are their means, and any pair of numbers is in the order of the terminations.", "The slab is bare and stoichiometric. A learned potential (PET-OMat) chose its cut and starting positions, from which r²SCAN relaxed it, with its middle held. A reconstruction may have been missed, and no other thickness was tried."], "values": {"mean_surface_energy_J_per_m2": 0.63, "work_function_eV": [3.39, 2.63], "mean_tensile_surface_stress_averaged_over_directions_N_per_m": 2.0, "outer_atoms_move_out_from_slab_middle_A": [{"Sc": -0.19, "As": 0.25, "S": 0.02}, {"Sc": -0.18, "S": 0.13}]}, "structure": {"cell": {"a": 5.285, "c": 10.554}, "sites": [["Sc", "4c", 0, 0.5, 0], ["Sc", "4e", 0, 0, 0.2508], ["As", "2a", 0, 0, 0], ["S", "2b", 0, 0, 0.5], ["S", "4d", 0, 0.5, 0.25]], "relaxed_in": "r²SCAN", "starting_structure": "a calculated one from the Alexandria database", "slab": {"atoms": 24, "thickness_A": 15.8, "surface_cell": {"a": 5.28, "b": 5.28, "gamma": 90.0}}}, "ground_state": {"method": "r²SCAN", "program": "dft", "energy_above_hull_meV_per_atom": 9, "magnetic_order": "none"}, "run_times": {"this_property": ["The learned potential PET-OMat, first guess at the structure, which DFT may not use (8 atoms): 11 s on 4 vCPUs (AMD EPYC).", "The learned potential PET-OMat, screening and relaxations of candidate slabs, 3 runs (at most 112 atoms): from 26 s (1 face) to 2.0 min (13 faces) on 16 vCPUs (AMD EPYC), summing to 3.1 min.", "r²SCAN relaxation in a fixed cell, 4 runs (cell with vacuum): from 17 s (24 atoms, 49 k-points, 4 steps) to 42 s (48 atoms, 28 k-points, 5 steps) on 16 vCPUs, summing to 2.0 min.", "r²SCAN single point, 6 runs: from 22 s (24 atoms, 121 k-points, cell with vacuum) to 68 s (48 atoms, 55 k-points, cell with vacuum) on 16 vCPUs (AMD EPYC), summing to 3.8 min.", "r²SCAN single point, 2 runs (8 atoms): 37 s (1,573 k-points) and 46 s (1,694 k-points) on 4 vCPUs (AMD EPYC).", "Together these used 2.5 vCPU-hours.", "These runs were for 4 cuts of its faces together."]}}